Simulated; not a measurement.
{"series": "ZnO with n Si on cation sites and n cation vacancies, in a cell of 48 formula units, stress-free", "what_changes": "the number n", "about": "These values are gathered from the members' own records, and the series may have further members that aren't given here. A pair of members is compared in the methods that have both. The methods disagree on it if two put it in opposite orders, each by more than any stated margin, and it's otherwise too close to tell if one is within that margin. Signs are counted likewise. A percentage is null where the mean size is within the margin. Agreement between methods doesn't show that they're right.", "quantities": [{"quantity": "the rock salt phase's energy over the wurtzite phase's, in meV per formula unit", "methods_and_checks": ["DFT, from structures that the learned potential PET-MAD proposed. Each semilocal functional has its own relaxations, and any other method is a single point on those of r²SCAN+rVV10. Rock salt's cations are always quasi-random. The nearest checks against measurements follow, for r²SCAN+rVV10. The dopant's share past which rock salt is lower than wurtzite, against where it first appears in films: 33% off on 4 values (mark 25%). This missed our marks. It's 49% against 35 to 40% in AlScN, 37% against 58% in ZnMgO, and 19% against 30% in AlCrN."], "members": [{"member": "n = 0 (Zn48O48)", "r²SCAN+rVV10": 151.7, "r²SCAN": 205.9, "PBEsol": 224.2, "LDA": 216.7, "HSE06": 263.4, "RPA@r²SCAN": 161.8}, {"member": "n = 1 (Zn46SiO48)", "r²SCAN+rVV10": 124.0, "r²SCAN": 177.1, "PBEsol": 189.1, "LDA": 177.8, "HSE06": 231.3}, {"member": "n = 2 (Zn44Si2O48)", "r²SCAN+rVV10": 113.9, "r²SCAN": 165.3, "PBEsol": 170.6, "LDA": 156.6, "HSE06": 216.2}], "agreement": {"margin": 2.0, "all methods": {"on_each_member's_sign": {"agree": 3, "disagree": 0}, "on_each_pair's_order": {"agree": 3, "disagree": 0}}, "r²SCAN against r²SCAN+rVV10": {"on_each_member's_sign": {"agree": 3, "disagree": 0}, "on_each_pair's_order": {"agree": 3, "disagree": 0}, "mean_difference": 52.9, "mean_absolute_difference_as_percent_of_the_mean_size": 40.7, "mean_absolute_difference_in_changes_between_members_as_percent_of_their_mean_size": 7.4}, "PBEsol against r²SCAN+rVV10": {"on_each_member's_sign": {"agree": 3, "disagree": 0}, "on_each_pair's_order": {"agree": 3, "disagree": 0}, "mean_difference": 64.8, "mean_absolute_difference_as_percent_of_the_mean_size": 49.9, "mean_absolute_difference_in_changes_between_members_as_percent_of_their_mean_size": 41.8}, "LDA against r²SCAN+rVV10": {"on_each_member's_sign": {"agree": 3, "disagree": 0}, "on_each_pair's_order": {"agree": 3, "disagree": 0}, "mean_difference": 53.8, "mean_absolute_difference_as_percent_of_the_mean_size": 41.5, "mean_absolute_difference_in_changes_between_members_as_percent_of_their_mean_size": 59.0}, "HSE06 against r²SCAN+rVV10": {"on_each_member's_sign": {"agree": 3, "disagree": 0}, "on_each_pair's_order": {"agree": 3, "disagree": 0}, "mean_difference": 107.0, "mean_absolute_difference_as_percent_of_the_mean_size": 82.5, "mean_absolute_difference_in_changes_between_members_as_percent_of_their_mean_size": 24.9}}}, {"quantity": "the wurtzite phase's gap, in eV", "methods_and_checks": ["DFT, from structures that the learned potential PET-MAD proposed. Each semilocal functional has its own relaxations, and any other method is a single point on those of r²SCAN+rVV10. The gap counts a defect's level. The nearest checks against measurements follow. The HSE06 gap, against AlScN, AlBN, AlYN and ZnMgO films: 12% off on 13 values (mark 10%); the changes are 39% off; 7 of 8 go the right way. This missed our marks."], "members": [{"member": "n = 0 (Zn48O48)", "r²SCAN+rVV10": 1.21, "r²SCAN": 1.26, "PBEsol": 0.72, "LDA": 0.81, "HSE06": 2.57, "G₀W₀@r²SCAN": 3.09}, {"member": "n = 1 (Zn46SiO48)", "r²SCAN+rVV10": 1.16, "r²SCAN": 1.2, "PBEsol": 0.67, "LDA": 0.77, "HSE06": 2.46}, {"member": "n = 2 (Zn44Si2O48)", "r²SCAN+rVV10": 1.16, "r²SCAN": 1.19, "PBEsol": 0.67, "LDA": 0.76, "HSE06": 2.45}], "agreement": {"margin": 0.03, "all methods": {"on_each_member's_sign": {"agree": 3, "disagree": 0}, "on_each_pair's_order": {"agree": 2, "disagree": 0, "too_close_to_tell": 1}}, "r²SCAN against r²SCAN+rVV10": {"on_each_member's_sign": {"agree": 3, "disagree": 0}, "on_each_pair's_order": {"agree": 2, "disagree": 0, "too_close_to_tell": 1}, "mean_difference": 0.04, "mean_absolute_difference_as_percent_of_the_mean_size": 3.4, "mean_absolute_difference_in_changes_between_members_as_percent_of_their_mean_size": 40.0}, "PBEsol against r²SCAN+rVV10": {"on_each_member's_sign": {"agree": 3, "disagree": 0}, "on_each_pair's_order": {"agree": 2, "disagree": 0, "too_close_to_tell": 1}, "mean_difference": -0.49, "mean_absolute_difference_as_percent_of_the_mean_size": 41.6, "mean_absolute_difference_in_changes_between_members_as_percent_of_their_mean_size": 0.0}, "LDA against r²SCAN+rVV10": {"on_each_member's_sign": {"agree": 3, "disagree": 0}, "on_each_pair's_order": {"agree": 2, "disagree": 0, "too_close_to_tell": 1}, "mean_difference": -0.397, "mean_absolute_difference_as_percent_of_the_mean_size": 33.7, "mean_absolute_difference_in_changes_between_members_as_percent_of_their_mean_size": 20.0}, "HSE06 against r²SCAN+rVV10": {"on_each_member's_sign": {"agree": 3, "disagree": 0}, "on_each_pair's_order": {"agree": 2, "disagree": 0, "too_close_to_tell": 1}, "mean_difference": 1.32, "mean_absolute_difference_as_percent_of_the_mean_size": 111.9, "mean_absolute_difference_in_changes_between_members_as_percent_of_their_mean_size": 140.0}}}, {"quantity": "the barrier to uniform reversal by the layered hexagonal structure, in meV per formula unit", "methods_and_checks": ["DFT, from structures that the learned potential PET-MAD proposed. Each semilocal functional has its own relaxations, and any other method is a single point on those of r²SCAN+rVV10. A barrier is its top over the starting state, so it leaves out the larger climb from any lower structure on the way. Barriers have no measured values. The nearest checks against measurements follow, for r²SCAN+rVV10. The steepest slope of a uniform reversal's energy against its polarisation, in stress-free cells, against alloy films' coercive fields: 4.0 times as large on 9 values (mark 50%). This missed our marks. In clamped AlScN it's 6 times. Films switch by nuclei and moving walls. That slope's relative changes, against those of coercive fields: the changes are 39% off; 12 of 14 go the right way. This met our marks."], "members": [{"member": "n = 0 (Zn48O48)", "r²SCAN+rVV10": 107.6, "r²SCAN": 118.8, "PBEsol": 121.7, "LDA": 124.4, "HSE06": 131.2, "RPA@r²SCAN": 106.7}, {"member": "n = 1 (Zn46SiO48)", "r²SCAN+rVV10": 99.3, "r²SCAN": 110.5, "PBEsol": 110.5, "LDA": 111.2, "HSE06": 122.1}, {"member": "n = 2 (Zn44Si2O48)", "r²SCAN+rVV10": 96.8, "r²SCAN": 108.2, "PBEsol": 105.5, "LDA": 104.1, "HSE06": 119.3}], "agreement": {"margin": 2.0, "all methods": {"on_each_member's_sign": {"agree": 3, "disagree": 0}, "on_each_pair's_order": {"agree": 3, "disagree": 0}}, "r²SCAN against r²SCAN+rVV10": {"on_each_member's_sign": {"agree": 3, "disagree": 0}, "on_each_pair's_order": {"agree": 3, "disagree": 0}, "mean_difference": 11.3, "mean_absolute_difference_as_percent_of_the_mean_size": 11.1, "mean_absolute_difference_in_changes_between_members_as_percent_of_their_mean_size": 1.9}, "PBEsol against r²SCAN+rVV10": {"on_each_member's_sign": {"agree": 3, "disagree": 0}, "on_each_pair's_order": {"agree": 3, "disagree": 0}, "mean_difference": 11.3, "mean_absolute_difference_as_percent_of_the_mean_size": 11.2, "mean_absolute_difference_in_changes_between_members_as_percent_of_their_mean_size": 50.0}, "LDA against r²SCAN+rVV10": {"on_each_member's_sign": {"agree": 3, "disagree": 0}, "on_each_pair's_order": {"agree": 3, "disagree": 0}, "mean_difference": 12.0, "mean_absolute_difference_as_percent_of_the_mean_size": 11.9, "mean_absolute_difference_in_changes_between_members_as_percent_of_their_mean_size": 88.0}, "HSE06 against r²SCAN+rVV10": {"on_each_member's_sign": {"agree": 3, "disagree": 0}, "on_each_pair's_order": {"agree": 3, "disagree": 0}, "mean_difference": 23.0, "mean_absolute_difference_as_percent_of_the_mean_size": 22.7, "mean_absolute_difference_in_changes_between_members_as_percent_of_their_mean_size": 10.2}}}, {"quantity": "the barrier on the lowest free path found, in meV per formula unit", "methods_and_checks": ["DFT, from structures that the learned potential PET-MAD proposed. Each semilocal functional has its own relaxations, and any other method is a single point on those of r²SCAN+rVV10. A barrier is its top over the starting state, so it leaves out the larger climb from any lower structure on the way. On a free path the rows of atoms needn't reverse in step, so its barrier depends on the cell's size. The main method is r²SCAN+rVV10. The other methods have only the saddle that is highest in the main one. Barriers have no measured values. The nearest checks against measurements follow, for r²SCAN+rVV10. The steepest slope of a uniform reversal's energy against its polarisation, in stress-free cells, against alloy films' coercive fields: 4.0 times as large on 9 values (mark 50%). This missed our marks. In clamped AlScN it's 6 times. Films switch by nuclei and moving walls. That slope's relative changes, against those of coercive fields: the changes are 39% off; 12 of 14 go the right way. This met our marks."], "members": [{"member": "n = 0 (Zn48O48)", "r²SCAN+rVV10": 66.9, "r²SCAN": 61.9, "PBEsol": 59.8, "LDA": 67.2, "HSE06": 55.7}, {"member": "n = 1 (Zn46SiO48)", "r²SCAN+rVV10": 59.2, "r²SCAN": 54.4, "PBEsol": 52.3, "LDA": 59.3, "HSE06": 48.1}, {"member": "n = 2 (Zn44Si2O48)", "r²SCAN+rVV10": 41.1, "r²SCAN": 36.2, "PBEsol": 35.3, "LDA": 41.1, "HSE06": 29.5}], "agreement": {"margin": 2.0, "all methods": {"on_each_member's_sign": {"agree": 3, "disagree": 0}, "on_each_pair's_order": {"agree": 3, "disagree": 0}}, "r²SCAN against r²SCAN+rVV10": {"on_each_member's_sign": {"agree": 3, "disagree": 0}, "on_each_pair's_order": {"agree": 3, "disagree": 0}, "mean_difference": -4.9, "mean_absolute_difference_as_percent_of_the_mean_size": 8.8, "mean_absolute_difference_in_changes_between_members_as_percent_of_their_mean_size": 0.8}, "PBEsol against r²SCAN+rVV10": {"on_each_member's_sign": {"agree": 3, "disagree": 0}, "on_each_pair's_order": {"agree": 3, "disagree": 0}, "mean_difference": -6.6, "mean_absolute_difference_as_percent_of_the_mean_size": 11.8, "mean_absolute_difference_in_changes_between_members_as_percent_of_their_mean_size": 5.0}, "LDA against r²SCAN+rVV10": {"on_each_member's_sign": {"agree": 3, "disagree": 0}, "on_each_pair's_order": {"agree": 3, "disagree": 0}, "mean_difference": 0.133, "mean_absolute_difference_as_percent_of_the_mean_size": 0.2, "mean_absolute_difference_in_changes_between_members_as_percent_of_their_mean_size": 1.2}, "HSE06 against r²SCAN+rVV10": {"on_each_member's_sign": {"agree": 3, "disagree": 0}, "on_each_pair's_order": {"agree": 3, "disagree": 0}, "mean_difference": -11.3, "mean_absolute_difference_as_percent_of_the_mean_size": 20.3, "mean_absolute_difference_in_changes_between_members_as_percent_of_their_mean_size": 1.9}}}, {"quantity": "the polarisation that reverses by the layered hexagonal structure, in μC/cm²", "methods_and_checks": ["DFT, from structures that the learned potential PET-MAD proposed. Each semilocal functional has its own relaxations, and any other method is a single point on those of r²SCAN+rVV10. The nearest checks against measurements follow, for r²SCAN+rVV10. The polarisation, against the remanent one of AlScN, AlBN, AlYN, AlGdN, GaScN and ZnMgO films: 7% off on 15 values (mark 10%); the changes are 37% off; 6 of 6 go the right way. This met our marks."], "members": [{"member": "n = 0 (Zn48O48)", "r²SCAN+rVV10": 85.4, "r²SCAN": 84.9, "PBEsol": 85.6, "LDA": 88.3}, {"member": "n = 1 (Zn46SiO48)", "r²SCAN+rVV10": 85.4, "r²SCAN": 84.8, "PBEsol": 85.6, "LDA": 88.2}, {"member": "n = 2 (Zn44Si2O48)", "r²SCAN+rVV10": 85.9, "r²SCAN": 85.2, "PBEsol": 85.8, "LDA": 88.4}], "agreement": {"margin": 0.3, "all methods": {"on_each_member's_sign": {"agree": 3, "disagree": 0}, "on_each_pair's_order": {"agree": 0, "disagree": 0, "too_close_to_tell": 3}}, "r²SCAN against r²SCAN+rVV10": {"on_each_member's_sign": {"agree": 3, "disagree": 0}, "on_each_pair's_order": {"agree": 1, "disagree": 0, "too_close_to_tell": 2}, "mean_difference": -0.6, "mean_absolute_difference_as_percent_of_the_mean_size": 0.7, "mean_absolute_difference_in_changes_between_members_as_percent_of_their_mean_size": 40.0}, "PBEsol against r²SCAN+rVV10": {"on_each_member's_sign": {"agree": 3, "disagree": 0}, "on_each_pair's_order": {"agree": 0, "disagree": 0, "too_close_to_tell": 3}, "mean_difference": 0.1, "mean_absolute_difference_as_percent_of_the_mean_size": 0.2, "mean_absolute_difference_in_changes_between_members_as_percent_of_their_mean_size": 60.0}, "LDA against r²SCAN+rVV10": {"on_each_member's_sign": {"agree": 3, "disagree": 0}, "on_each_pair's_order": {"agree": 0, "disagree": 0, "too_close_to_tell": 3}, "mean_difference": 2.73, "mean_absolute_difference_as_percent_of_the_mean_size": 3.2, "mean_absolute_difference_in_changes_between_members_as_percent_of_their_mean_size": 80.0}}}]}